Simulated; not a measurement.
{"formula": "NaPdPb", "space_group": "Fmmm", "property": "optical response and colour of a metal", "method": {"name": "r²SCAN", "program": "dft", "known_error": "In our tests on 21 metals, its reflectance near 633 nm missed the measured one by 4 percentage points in the median, but by 19 to 28 in copper, TiN and AuAl₂, and in an earlier test by 38 in VN."}, "notes": ["The spectrum is that of independent particles, without local fields or spin–orbit coupling. The free electrons' damping isn't calculated, but taken as 0.1 eV. The transitions between bands are smeared by 0.1 eV, and their lifetimes, which would smooth peaks and dips, are left out.", "A reflectance is a flat surface's at normal incidence, and the colour is that of its mirror reflection in daylight. They and ε are means over polarisations. The film is free-standing and has that mean ε, and the sunlight is AM1.5G. The sphere is far smaller than the wavelength, and a value for a range is a mean over photon energy.", "The lowest plasmon is taken as the first energy at which ε₁ rises through zero with an ε₂ under 2, or under 5 if that zero is sharp. The strongest peak of energy loss can lie far higher. Over 8 eV ε₁ often grazes zero, so the plasmon can be many eV wide, and another zero could have counted. Its energy hasn't been tested against measurement."], "caution": "The crystal's structure or ground state is in some doubt; see the notes after the results.", "structure": {"cell": {"a": 5.734, "b": 9.082, "c": 10.289}, "sites": [["Na", "8h", 0, 0.1727, 0], ["Pd", "8f", 0.25, 0.25, 0.25], ["Pb", "8i", 0, 0, 0.3365]], "relaxed_in": "r²SCAN", "starting_structure": "a guess, made by putting other elements into another crystal's structure, and relaxing or resizing it with learned potentials"}, "values": {"unscreened_plasma_energy_of_free_electrons_eV": 4.6, "least_unscreened_plasma_energy_over_polarisations_eV": 3.51, "polarisation_of_plasmon_and_onset": "along b", "lowest_plasmon_eV": 11.61, "interband_onset_eV": null, "reflectance_percent": {"450 nm": 52, "550 nm": 56, "633 nm": 59, "650 nm": 59}, "permittivity_at_633_nm": {"ε1": -5.6, "ε2": 18}, "interband_ε2": {"0.5 eV": 37, "0.75 eV": 14, "1 eV": 12, "1.25 eV": 21, "1.5 eV": 24, "2 eV": 17, "3 eV": 9.2, "5 eV": 4.7}, "plasmonic_quality_−ε1/ε2_at_633_nm": 0.3, "colour_CIELAB": {"L*": 80, "a*": 2, "b*": 5, "C*": 5}, "sunlight_absorbed_by_an_opaque_piece_percent": 42, "daylight_through_a_10_nm_film_percent": 31, "width_of_hyperbolic_range_eV": 0.0, "absorption_of_a_small_sphere_in_water_um2_per_um3": {"400 to 700 nm": 21, "700 to 1350 nm": 6.1}, "mean_interband_ε2_from_800_to_2500_nm": 19}, "ground_state": {"method": "r²SCAN", "program": "dft", "energy_above_hull_meV_per_atom": 0, "magnetic_order": "none"}, "notes_on_the_results": {"notes": ["The free electrons' plasma energy is 4.60 eV (3.5 along a, 5.8 along b and 4.2 along c). The plasmon is given for light polarised along b, where the crystal conducts best. With the transitions between bands, the lowest plasmon lies at 11.61 eV, where that polarisation's ε₁ rises through zero and ε₂, with the free electrons' part, is 0.78.", "Up to 8 eV, the mean ε₂ of the transitions between bands has a local peak of 24 at 1.5 eV. For light polarised along b, the ε₂ of the transitions between bands is already over 1 at 0.3 eV, the lowest energy that is looked at, so no onset is given. A clear window, in which it stays under 1 just above the plasmon, is looked for only where the plasmon lies under 5 eV.", "At 633 nm, by axis, ε is 3.4 + 25i along a, −18 + 19i along b and −1.9 + 12i along c. Depending on the polarisation, it reflects 55% along a, 74% along b and 48% along c, a contrast of 26 points.", "The absorption of a small sphere of it in water has no strong, clear peak between 0.5 and 5 eV, but rises to 110 μm² per μm³ by 5 eV. The sphere's plasmon needs ε₁ near −3.5 and a small ε₂.", "From 0.87 eV to 2.03 eV, ε₁ is negative for one polarisation and positive for another, and that is the widest of several such stretches. But to count as hyperbolic it has to be larger in size than ε₂ in both, and no such range is 0.05 eV wide. Within that stretch it comes nearest at 0.98 eV, where ε is 7.1 + 8.1i along a, −19 + 23i along b and −9.7 + 12i along c.", "The remaining notes are on the crystal's structure and ground state.", "Learned potentials relaxed some other structures of this formula and put them higher, and DFT didn't calculate them, so one may still be lower."]}, "run_times": {"this_property": ["r²SCAN single point with independent-particle optics (6 atoms, 8×8×8 k-mesh, 91 bands, k·p interpolation between the k-points): 2.1 min on 4 vCPUs (Intel Xeon)."]}}